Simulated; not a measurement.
{"formula": "Hg7InS6Cl5", "space_group": "P-1", "property": "relaxed structure and ground state", "method": {"name": "r²SCANh", "program": "dft", "in_general": "The crystal is relaxed with density functional theory in a plane-wave PAW code, using r²SCANh, a hybrid of r²SCAN with a tenth of exact exchange, with spin. DFT starts from a learned potential's guess (PET-MAD or PET-OMat) where that lies near the starting structure, and from the starting structure too where the guess goes far. A few collinear magnetic orders are tried wherever a moment survives, and the relaxation keeps the starting symmetry unless such an order lowers it. All this is at 0 K, for perfectly ordered crystals, without zero-point energy, spin–orbit coupling, a Hubbard U or long-range dispersion forces. Here r²SCAN relaxes each crystal first and searches its magnetic orders. r²SCANh then relaxes it again on a coarser k-mesh, and its energy is corrected to the usual mesh by the change that r²SCAN shows between the two. That leaves an error of about 2 meV per atom in an insulator, and up to 20 in a metal. Where both functionals give a crystal no moments and a gap of over 0.15 eV, and r²SCAN shows that the coarser mesh displaces its structure, that is corrected in the same way."}, "structure": {"cell": {"a": 7.484, "b": 10.659, "c": 13.905, "alpha": 109.58, "beta": 105.74, "gamma": 93.12}, "sites": [["Hg", "1a", 0, 0, 0], ["Hg", "1h", 0.5, 0.5, 0.5], ["Hg", "2i", 0.0286, 0.3904, 0.6644], ["Hg", "2i", 0.2221, 0.3738, 0.9444], ["Hg", "2i", 0.2746, 0.1153, 0.5661], ["Hg", "2i", 0.314, 0.7165, 0.9428], ["Hg", "2i", 0.3755, 0.9581, 0.2269], ["Hg", "2i", 0.3756, 0.4561, 0.2296], ["In", "2i", 0.1137, 0.8583, 0.6768], ["S", "2i", 0.0516, 0.5013, 0.8521], ["S", "2i", 0.1304, 0.2818, 0.5118], ["S", "2i", 0.1329, 0.8365, 0.0638], ["S", "2i", 0.358, 0.6162, 0.3905], ["S", "2i", 0.3682, 0.2746, 0.0705], ["S", "2i", 0.3893, 0.9303, 0.606], ["Cl", "2i", 0.0272, 0.9287, 0.3259], ["Cl", "2i", 0.1395, 0.2056, 0.2509], ["Cl", "2i", 0.2486, 0.643, 0.665], ["Cl", "2i", 0.3206, 0.9682, 0.8668], ["Cl", "2i", 0.4937, 0.3238, 0.8341]], "relaxed_in": "r²SCANh", "starting_structure": "a measured one from the Crystallography Open Database", "before_relaxation": {"space_group": "P-1", "cell": {"a": 7.374, "b": 10.452, "c": 13.752, "alpha": 109.41, "beta": 105.26, "gamma": 93.75}, "sites": [["Hg", "1a", 0, 0, 0], ["Hg", "1h", 0.5, 0.5, 0.5], ["Hg", "2i", 0.0148, 0.3855, 0.6596], ["Hg", "2i", 0.2109, 0.3607, 0.9411], ["Hg", "2i", 0.2867, 0.1203, 0.5649], ["Hg", "2i", 0.3077, 0.7033, 0.9374], ["Hg", "2i", 0.3717, 0.9579, 0.2282], ["Hg", "2i", 0.3756, 0.4559, 0.2281], ["In", "2i", 0.1152, 0.8596, 0.675], ["S", "2i", 0.0421, 0.4943, 0.851], ["S", "2i", 0.1317, 0.2855, 0.5098], ["S", "2i", 0.1322, 0.8337, 0.0635], ["S", "2i", 0.3645, 0.6214, 0.3912], ["S", "2i", 0.3704, 0.2683, 0.071], ["S", "2i", 0.3945, 0.9292, 0.6024], ["Cl", "2i", 0.0248, 0.9227, 0.3256], ["Cl", "2i", 0.1414, 0.2077, 0.2518], ["Cl", "2i", 0.2512, 0.6418, 0.6649], ["Cl", "2i", 0.3202, 0.9719, 0.8652], ["Cl", "2i", 0.4873, 0.3219, 0.8307]]}}, "values": {"volume_Å3_per_atom": 26.13, "density_g_per_cm3": 6.32, "formation_energy_eV_per_atom": -0.621, "band_gap_eV": 2.51, "least_direct_gap_eV": 2.51, "magnetic_order": "none"}, "measured": ["Measured at an unlisted temperature: a = 7.374 Å, b = 10.452 Å, c = 13.752 Å, α = 109.41°, β = 105.26° and γ = 93.75° (Liu et al., Inorganic Chemistry, 2012; COD 4328966). The relaxed volume is 4.4% larger. In the measured cell, the relaxed fractional coordinates put every atom within 0.15 Å of its measured place."], "notes_on_the_results": {"notes": ["Relaxed Hg₇InS₆Cl₅: space group P-1, 38 atoms in the primitive cell, 26.13 Å³ per atom, 6.32 g/cm³", "Neighbours: Hg1 and Hg2 have 2 S at 2.35 to 2.36 Å (180° apart). Hg3 has 3 S (1 at 2.40, 1 at 2.43 and 1 at 2.78 Å, the nearest two 158° apart) and 1 Cl at 3.08 Å [HgS₃Cl, with angles of 82 to 158°; 1 more Cl at 3.46 Å]. Hg4 has 2 S at 2.37 and 2.39 Å (167° apart) and 1 Cl at 2.83 Å [HgS₂Cl, flat, with angles of 94, 98 and 167°]. Hg5 has 2 S at 2.36 Å (173° apart) and 2 Cl at 3.13 and 3.21 Å [HgS₂Cl₂, all to one side, with angles of 81 to 173°; 1 more Cl at 3.50 Å]. Hg6 has 3 S (1 at 2.43, 1 at 2.51 and 1 at 2.63 Å) and 2 Cl at 3.20 and 3.23 Å [1 more Cl at 3.56 Å]. Hg7 has 2 S at 2.37 and 2.38 Å (176° apart) and 4 Cl at 3.10 to 3.31 Å. Hg8 has 3 S (1 at 2.36, 1 at 2.39 and 1 at 3.20 Å, the nearest two 173° apart) and 3 Cl (1 at 2.98, 1 at 3.21 and 1 at 3.26 Å). In has 4 Cl (1 at 2.50, 2 at 2.53 and 1 at 2.56 Å) and 2 S at 2.63 and 2.69 Å [InCl₄S₂ octahedron, angles 84 to 98°]. S1 has 4 Hg (3 at 2.37 to 2.63 and 1 at 3.20 Å). S2 and S6 have 2 Hg at 2.36 to 2.40 Å and 1 In at 2.63 to 2.69 Å. S3 and S5 have 3 Hg at 2.36 to 2.51 Å. S4 has 3 Hg (1 at 2.35, 1 at 2.36 and 1 at 2.78 Å, the nearest two 95° apart). Cl1 and Cl2 have 1 In at 2.53 to 2.56 Å and 3 Hg at 3.13 to 3.31 Å. Cl3 and Cl4 have 1 In at 2.50 to 2.53 Å and 2 Hg at 3.08 to 3.21 Å. Cl5 has 4 Hg at 2.83 to 3.23 Å. The shortest Hg–Hg distance is 3.48 Å and Hg–In 3.85 Å.", "Formation energy: −0.621 eV per atom, from bcc Hg (space group Im-3m; r²SCANh puts this form 12 meV per atom lower than α-Hg), tetragonal In (space group I4/mmm), orthorhombic S₈ (space group Fddd) and Cl₂ molecules.", "Magnetism: no moments.", "r²SCAN had relaxed the crystal to 26.19 Å³ per atom.", "Band gap (r²SCANh): 2.51 eV, direct, at Γ. On this structure r²SCAN's gap is 1.91 eV, and direct."]}, "run_times": {"this_calculation": ["The learned potential PET-MAD, first guess at the structure, which DFT may not use (38 atoms): 15 s on 4 vCPUs (AMD EPYC).", "r²SCAN single point, 3 runs (38 atoms): from 24 s (12 k-points, spin-polarised) to 31 s (45 k-points) on 16 vCPUs, summing to 80 s.", "r²SCAN relaxation, 2 runs (38 atoms): 52 s (45 k-points, 2 steps) and 58 s (12 k-points, 9 steps) on 16 vCPUs.", "r²SCANh relaxation (38 atoms, 8 k-points, 8 steps): 2.5 min on 32 vCPUs (AMD EPYC).", "r²SCAN single point with band energies, 2 runs (38 atoms, 12 k-points): 17 s (bands at 15 k-points) and 45 s (bands at 73 k-points) on 16 vCPUs (AMD EPYC).", "r²SCANh single point (38 atoms, 6 k-points): 27 s on 32 vCPUs (AMD EPYC).", "Together these used 2.7 vCPU-hours."]}}